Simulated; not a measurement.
{"formula": "Ni3Cu", "space_group": "I4/mmm", "property": "optical response and colour of a metal", "method": {"name": "r²SCAN", "program": "dft", "known_error": "In our tests on 21 metals, its reflectance near 633 nm missed the measured one by 4 percentage points in the median, but by 19 to 28 in copper, TiN and AuAl₂, and in an earlier test by 38 in VN."}, "notes": ["The spectrum is that of independent particles, without local fields or spin–orbit coupling. The free electrons' damping isn't calculated, but taken as 0.1 eV. The transitions between bands are smeared by 0.1 eV, and their lifetimes, which would smooth peaks and dips, are left out.", "A reflectance is a flat surface's at normal incidence, and the colour is that of its mirror reflection in daylight. They and ε are means over polarisations. The film is free-standing and has that mean ε, and the sunlight is AM1.5G. The sphere is far smaller than the wavelength, and a value for a range is a mean over photon energy.", "r²SCAN puts the filled d bands of Cu too high, so any transitions from them begin too low, in a true metal by some tenths of an eV. These are the figures of the magnetic order that is given, and can change much with that order. The plasma energy and colour can be far off if the moments are false.", "The lowest plasmon is taken as the first energy at which ε₁ rises through zero with an ε₂ under 2, or under 5 if that zero is sharp. The strongest peak of energy loss can lie far higher.", "The remaining notes are on the crystal's structure and ground state.", "r²SCAN can give a metal moments that are too large, or that the real one lacks, and can choose the wrong order."], "caution": "The crystal's structure or ground state is in some doubt; see the notes after the results.", "structure": {"cell": {"a": 3.507, "c": 6.966}, "sites": [["Ni", "2a", 0, 0, 0], ["Ni", "4d", 0, 0.5, 0.25], ["Cu", "2b", 0, 0, 0.5]], "relaxed_in": "r²SCAN", "starting_structure": "a calculated one from the Materials Project"}, "values": {"unscreened_plasma_energy_of_free_electrons_eV": 6.2, "least_unscreened_plasma_energy_over_polarisations_eV": 5.9, "polarisation_of_plasmon_and_onset": "none, as they are those of the mean ε", "lowest_plasmon_eV": 4.95, "interband_onset_eV": null, "width_of_clear_window_above_plasmon_eV": 0.0, "reflectance_percent": {"450 nm": 64, "550 nm": 67, "633 nm": 70, "650 nm": 71}, "permittivity_at_633_nm": {"ε1": -14, "ε2": 18}, "interband_ε2": {"0.5 eV": 92, "0.75 eV": 67, "1 eV": 43, "1.25 eV": 33, "1.5 eV": 27, "2 eV": 17, "3 eV": 9.5, "5 eV": 4.1}, "plasmonic_quality_−ε1/ε2_at_633_nm": 0.78, "colour_CIELAB": {"L*": 85, "a*": 2, "b*": 3, "C*": 3}, "sunlight_absorbed_by_an_opaque_piece_percent": 27, "daylight_through_a_10_nm_film_percent": 24, "width_of_hyperbolic_range_eV": 0.0, "absorption_of_a_small_sphere_in_water_um2_per_um3": {"400 to 700 nm": 17, "700 to 1350 nm": 3.2}, "mean_interband_ε2_from_800_to_2500_nm": 48}, "ground_state": {"method": "r²SCAN", "program": "dft", "energy_above_hull_meV_per_atom": 41, "magnetic_order": "ferromagnetic"}, "notes_on_the_results": {"notes": ["The free electrons' plasma energy is 6.20 eV (6.3 across c and 5.9 along c). With the transitions between bands, the lowest plasmon lies at 4.95 eV, where the mean ε₁ rises through zero and ε₂, with the free electrons' part, is 3.9. With such a loss a zero counts only if its width is under a fifth of its energy, and this one's width is 0.85 eV. By axis, the lowest plasmons are: 4.93 eV across c and 4.97 eV along c.", "Up to 8 eV, the mean ε₂ of the transitions between bands has a local peak of 7.2 at 5.8 eV. It is already over 1 at 0.3 eV, the lowest energy that is looked at, so no onset is given. It is over 1 at the plasmon, so no clear window, in which it would stay under 1, opens there.", "At 633 nm, depending on the polarisation, it reflects 69% across c and 72% along c, a contrast of 3 points.", "Between 0.5 and 5 eV, a small sphere of it in water absorbs with its most prominent peak at 4.59 eV, where its cross-section for each volume is 101 μm² per μm³ and ε is −2.2 + 4.3i for the polarisation that absorbs most. The sphere's plasmon needs ε₁ near −3.5 and a small ε₂.", "From 5.64 eV to 5.80 eV, ε₁ is negative for one polarisation and positive for another. But to count as hyperbolic it has to be larger in size than ε₂ in both, and no such range is 0.05 eV wide. Within that stretch it comes nearest at 5.67 eV, where ε is −0.59 + 7.9i across c and 0.38 + 6.7i along c.", "The remaining notes are on the crystal's structure and ground state.", "Another structure of this formula, one from Alexandria in space group R-3m, lies 15 meV per atom below the crystal."]}, "run_times": {"this_property": ["r²SCAN single point with independent-particle optics (4 atoms, 4,800 k-points, 30 empty bands, spin-polarised): 15 min on 4 vCPUs (AMD EPYC)."]}}